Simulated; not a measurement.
{"formula": "CaY4In5", "space_group": "P4/mmm", "property": "electric field gradients and quadrupole couplings", "method": {"name": "r²SCAN", "program": "dft", "known_error": "In our tests on 74 crystals, 83 quadrupole couplings of various elements lay typically 10% from the measured ones, and within 25% four times in five, though small ones can be far off."}, "notes": ["The gradients are for atoms at rest. Vzz is the tensor's principal value of largest size. A coupling is the size of eQVzz/h, for the isotope's tabulated quadrupole moment Q (Stone, IAEA, INDC(NDS)-0833, 2021). A site's number counts its element's sites in the structure's order.", "Spin–orbit coupling is left out, which can move the gradients at and beside In. In our tests it moved some heavy elements' by next to nothing, and Bi's in Bi₂Se₃ by over half."], "caution": "Some of these results are doubtful; see the notes after them.", "values": {"sites": {"Ca": {"Vzz_1e21_V_per_m2": -0.42, "asymmetry": 0.0, "isotope": "43Ca", "quadrupole_coupling_size_MHz": 0.412, "highest_NQR_line_MHz": 0.088}, "Y1": {"Vzz_1e21_V_per_m2": 1.56, "asymmetry": 0.0}, "Y2": {"Vzz_1e21_V_per_m2": 0.21, "asymmetry": 0.0}, "In1": {"Vzz_1e21_V_per_m2": 0.95, "asymmetry": 0.0, "Vzz_axis": "along c", "isotope": "115In", "quadrupole_coupling_size_MHz": 17.7, "highest_NQR_line_MHz": 2.94}, "In2": {"Vzz_1e21_V_per_m2": 0.28, "asymmetry": 0.0, "Vzz_axis": "along c", "isotope": "115In", "quadrupole_coupling_size_MHz": 5.28, "highest_NQR_line_MHz": 0.88}, "In3": {"Vzz_1e21_V_per_m2": 0.39, "asymmetry": 0.0, "Vzz_axis": "along c", "isotope": "115In", "quadrupole_coupling_size_MHz": 7.29, "highest_NQR_line_MHz": 1.21}}}, "structure": {"cell": {"a": 3.772, "c": 18.861}, "sites": [["Ca", "1a", 0, 0, 0], ["Y", "2g", 0, 0, 0.2019], ["Y", "2g", 0, 0, 0.401], ["In", "1d", 0.5, 0.5, 0.5], ["In", "2h", 0.5, 0.5, 0.1043], ["In", "2h", 0.5, 0.5, 0.3026]], "relaxed_in": "r²SCAN", "starting_structure": "a calculated one from the Alexandria database"}, "ground_state": {"method": "r²SCAN", "program": "dft", "energy_above_hull_meV_per_atom": 17, "magnetic_order": "none"}, "notes_on_the_results": {"notes": ["At In1, a coarser mesh of k-points changes the gradient by 10%.", "At In2, a coarser mesh of k-points changes the gradient by 15%.", "By Löwdin's projections, In1's p orbital along the axis of Vzz holds 0.77 electrons, and the two across it 0.79 each on average; In2's p orbital along the axis of Vzz holds 0.80 electrons, and the two across it 0.79 each on average; In3's p orbital along the axis of Vzz holds 0.78 electrons, and the two across it 0.79 each on average. These counts move charge from anions to cations, so they compare only between sites with like neighbours, and to about 0.03 electron. In our tests an imbalance of under 0.2 electron followed the gradient poorly.", "At Ca, Y1 and Y2, a coarser mesh of k-points may change the gradient by up to a quarter, or by 0.04 × 10²¹ V/m² where it is small.", "The remaining notes are on the crystal's structure and ground state.", "Started from a learned potential's guess instead, DFT relaxes the crystal into another form, with space group P4/mmm and 26.63 Å³ per atom, which is 5 meV per atom lower."]}, "run_times": {"this_property": ["r²SCAN single point with electric field gradients, 2 runs (10 atoms): 10 s (864 k-points) and 14 s (1,350 k-points) on 16 vCPUs (AMD EPYC).", "r²SCAN single point (10 atoms, 324 k-points): 32 s on 4 vCPUs (AMD EPYC).", "Together these used 8.5 vCPU-minutes."]}}